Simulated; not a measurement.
{"material": "amorphous SiO₂/largely crystalline HfO₂ with an oxide layer of 75% Zr and 25% Gd", "family": "dipole layers between amorphous silica and largely crystalline hafnia", "design": {"dopant": "Gd", "codopant": "Zr", "share": 75}, "added_cations_1e14_per_cm2": {"Gd": 1.81, "Zr": 5.44}, "method": "Learned potentials made this structure. NEP89 quenched the two films, and PET-MAD relaxed them, and then, with every mass set to 25 u, melted the middle of the stack at 5000 K, held it at 3200 K for 4.5 ps, cooled it to 1400 K in 9 ps and then to 100 K, and relaxed it. r²SCAN in VASP at 420 eV (PAW, Γ point, dipole correction) then relaxed it for up to 12 steps, towards 0.12 eV/Å. Atoms tagged 0 stayed where the potentials put them, and those tagged 2 moved as one body. A threshold shift is the vacuum step of a blank, which is the same stack with a layer of HfO₂, less this stack's. The learned potential is poor for open 4f shells, so it melted Y in place of Gd, and only the DFT relaxation tells the two apart. There Gd is trivalent, with its 4f electrons held in the core, so their levels are left out of the gap. Our DFT code has no PAW file of Eu, Gd or Yb with 4f in the core, so VASP calculated these cells. The undoped ones are our DFT code's.", "check_against_measurements": "This method missed its check: for six elements, differences between mean shifts were 0.32 V off, where 0.25 was allowed and predicting no change gives 0.44. That supports a large change's direction, and not its size. The other quantities are unchecked. Measured with Gd alone, in other stacks: about −0.35 V from a cap of unknown dose, though +0.11 V without the gate's silicon overlayer (Caraveo-Frescas et al., Applied Physics Letters, 2012). No measured shift was compared for Zr.", "limits": "There is no silicon channel, gate metal or fixed charge, and the layer was put at the interface by hand. The potentials have no explicit long-range electrostatics. PET-MAD's energies favour large dipoles more than r²SCAN's do, so it probably exaggerates differences between layers. The slab's free faces can set its gap. The melt's height is fixed by an assumed volume for each oxide, which the added thickness mostly repeats.", "note": "This is one small glass. Its step scatters from glass to glass by 0.6 to 1.2 V, depending on the layer, so only the mean of many is a prediction. A state's shares are of its weight inside VASP's PAW spheres, and another division would give other shares.", "zero_of_the_shifts": "The blank only adds HfO₂ to HfO₂, which should shift nothing, yet its vacuum step lies 0.26 ± 0.05 V from that of the stack with no layer, for an unknown cause. So the zero of these shifts is unsure by about that much, and those from the blank were mostly more negative than the measured ones. This layer's mean shift is negative from the blank and positive from the stack with no layer, so the calculation doesn't show which way it moves a threshold.", "threshold_shift_of_all_cells_V": {"mean": -0.094, "standard_error": 0.072, "cells": 128, "mean_from_the_stack_with_no_layer": 0.171}, "r2SCAN": {"vacuum_step_hafnia_less_silica_eV": -0.805, "slab_gap_eV": 3.879, "highest_filled_state_shares": {"Si": 0.0, "O": 0.94, "Hf": 0.06, "Zr": 0.0, "Gd": 0.0}, "lowest_empty_state_shares": {"Si": 0.03, "O": 0.2, "Hf": 0.32, "Zr": 0.32, "Gd": 0.14}, "threshold_shift_V": -1.597, "largest_force_left_eV_per_angstrom": 0.292, "dopants": {"Gd": {"effective_coordination_number": 5.02, "oxygen_bond_angstrom": 2.277, "share_of_its_oxygens_on_Si": 0.5, "share_of_its_oxygens_on_Hf": 0.2}, "Zr": {"effective_coordination_number": 4.59, "oxygen_bond_angstrom": 2.038, "share_of_its_oxygens_on_Si": 0.22, "share_of_its_oxygens_on_Hf": 0.61}}, "Si_O_Si_bridges": 42, "oxygens_on_one_Si": 12, "O_O_bonds": 0}, "structure_from_the_learned_potentials": {"cell_angstrom": [10.5, 10.5, 29.0], "elements": "Si O O O O O Si Si Si O O Si O O O O Si O Si O O Si Si O O O Si O O Si O O Si Si O Si O Si O O Si Si Si O O O O O Si O O O O O O O O O Si O O O Si O Si O Si O O O Si O Hf Hf Hf O O O O O O O O O O O O Hf Hf Hf O O Hf Hf Hf O Hf Hf O Hf Hf O O O O O Hf O O O Hf Hf O Hf O O O Hf O Hf O O O O O O O O Hf O O O O O O Hf Hf Hf O Hf O O O O O Zr O Zr Gd O O O Zr O O Gd O Zr O Zr O O O O Zr O O", "tags": "11100010111010010101100000010100011110001100100101010010101101101001010122221122211221111112112221212121112211112111221221111222221221212221112211111111111111111111111", "positions_angstrom": [[1.575, 4.669, 10.945], [8.992, 5.008, 9.694], [4.418, 1.975, 10.973], [1.648, 9.165, 5.518], [3.771, 7.743, 5.14], [7.476, 1.032, 5.781], [7.711, 6.116, 17.04], [8.667, 5.42, 8.194], [9.165, 5.836, 11.052], [9.018, 1.069, 14.061], [7.937, 5.378, 12.039], [5.131, 8.196, 5.927], [7.164, 9.656, 14.61], [7.151, 5.95, 8.074], [3.136, 3.356, 7.083], [0.118, 9.025, 11.129], [9.757, 3.975, 6.171], [8.784, 7.38, 10.769], [4.71, 3.02, 7.055], [0.885, 0.587, 12.653], [1.754, 4.307, 9.346], [0.182, 9.459, 6.134], [2.316, 7.725, 5.836], [6.136, 0.165, 7.803], [9.752, 8.157, 5.796], [8.655, 4.036, 7.36], [6.038, 0.501, 6.243], [2.598, 10.396, 10.784], [9.465, 2.635, 5.366], [3.882, 6.846, 11.282], [4.958, 1.707, 6.117], [1.26, 6.576, 5.417], [10.224, 6.617, 5.981], [4.139, 0.347, 11.177], [6.085, 4.064, 10.629], [5.681, 2.608, 10.082], [6.148, 4.651, 20.35], [5.891, 5.716, 7.085], [1.317, 1.88, 8.385], [0.708, 3.971, 6.889], [6.613, 0.047, 9.385], [6.331, 5.057, 11.893], [0.189, 0.71, 8.543], [9.818, 6.382, 7.553], [8.339, 9.536, 12.347], [0.458, 9.828, 7.71], [9.933, 0.17, 5.418], [6.905, 1.562, 9.896], [9.016, 1.282, 6.134], [1.671, 3.378, 11.894], [6.062, 6.858, 5.911], [0.055, 0.694, 10.127], [9.345, 1.273, 7.755], [4.539, 5.926, 7.977], [3.666, 7.531, 9.838], [2.402, 7.455, 7.446], [6.217, 5.554, 16.625], [9.585, 5.311, 5.243], [1.002, 10.422, 11.218], [5.427, 6.408, 11.603], [4.741, 8.423, 7.498], [5.27, 10.066, 10.261], [8.619, 10.005, 13.892], [5.104, 2.772, 8.599], [8.943, 8.972, 10.956], [5.697, 9.625, 5.42], [1.774, 3.389, 7.954], [2.838, 5.616, 11.432], [5.662, 4.224, 6.485], [5.942, 4.34, 13.268], [3.788, 7.325, 8.253], [7.957, 9.642, 9.777], [4.368, 4.444, 23.42], [7.868, 9.697, 23.439], [6.118, 1.78, 22.324], [7.868, 0.665, 22.046], [2.539, 7.269, 20.174], [3.561, 7.716, 17.4], [6.12, 8.402, 23.808], [4.369, 3.191, 21.836], [7.872, 8.446, 21.853], [9.639, 3.45, 13.003], [7.644, 3.36, 18.214], [6.116, 5.592, 23.853], [6.115, 0.346, 23.86], [6.514, 8.855, 18.359], [6.0, 1.133, 17.569], [4.319, 7.852, 19.435], [4.436, 1.201, 19.111], [4.069, 5.796, 16.723], [0.874, 2.2, 17.854], [4.368, 0.664, 22.038], [0.286, 5.242, 16.239], [3.035, 9.628, 16.899], [4.368, 9.699, 23.435], [0.868, 0.665, 22.039], [0.868, 4.446, 23.426], [0.965, 3.025, 19.697], [4.37, 8.444, 21.852], [7.902, 8.075, 19.713], [7.867, 4.444, 23.424], [2.208, 4.886, 16.979], [2.618, 0.348, 23.856], [2.194, 4.687, 19.859], [8.886, 10.341, 16.84], [2.764, 1.991, 20.135], [2.62, 7.034, 22.333], [9.615, 3.152, 23.799], [9.87, 1.757, 20.03], [0.294, 6.841, 17.666], [4.256, 4.288, 20.007], [0.826, 6.285, 19.55], [9.621, 8.405, 23.809], [7.967, 4.313, 19.848], [8.153, 7.652, 16.578], [0.922, 9.692, 17.392], [7.869, 5.92, 22.04], [9.617, 1.783, 22.328], [6.074, 7.39, 20.324], [9.62, 7.036, 22.334], [2.62, 5.593, 23.854], [3.838, 9.772, 18.9], [9.167, 9.569, 19.327], [9.642, 7.077, 20.28], [4.448, 3.189, 18.349], [2.619, 3.153, 23.791], [0.864, 3.192, 21.842], [9.619, 0.348, 23.86], [2.618, 1.782, 22.322], [7.868, 3.193, 21.839], [3.642, 6.636, 14.876], [9.618, 5.593, 23.854], [0.87, 5.917, 22.04], [2.472, 9.129, 14.944], [0.869, 8.443, 21.852], [10.067, 0.492, 18.366], [0.868, 9.699, 23.435], [6.119, 7.035, 22.332], [6.117, 3.15, 23.793], [10.011, 8.49, 16.392], [7.858, 6.15, 18.675], [0.253, 5.597, 11.389], [4.37, 5.918, 22.035], [2.618, 8.405, 23.806], [4.42, 5.883, 18.741], [2.487, 2.819, 16.327], [6.582, 2.431, 15.213], [0.758, 2.44, 13.415], [5.085, 9.019, 13.914], [6.643, 1.871, 12.568], [3.269, 1.114, 17.123], [8.805, 5.128, 16.343], [2.165, 7.513, 14.021], [9.807, 9.089, 14.532], [4.917, 9.611, 15.93], [4.789, 2.485, 13.674], [3.497, 7.928, 12.444], [6.781, 9.967, 16.786], [4.313, 3.789, 15.852], [7.891, 2.736, 13.635], [4.404, 0.173, 12.782], [0.685, 3.486, 15.333], [0.534, 6.802, 15.054], [10.116, 4.574, 19.501], [6.1, 3.134, 16.986], [2.67, 2.164, 14.431], [5.882, 1.697, 20.26]]}, "structure_after_r2SCAN": {"cell_angstrom": [10.5, 10.5, 29.0], "elements": "Si O O O O O Si Si Si O O Si O O O O Si O Si O O Si Si O O O Si O O Si O O Si Si O Si O Si O O Si Si Si O O O O O Si O O O O O O O O O Si O O O Si O Si O Si O O O Si O Hf Hf Hf O O O O O O O O O O O O Hf Hf Hf O O Hf Hf Hf O Hf Hf O Hf Hf O O O O O Hf O O O Hf Hf O Hf O O O Hf O Hf O O O O O O O O Hf O O O O O O Hf Hf Hf O Hf O O O O O Zr O Zr Gd O O O Zr O O Gd O Zr O Zr O O O O Zr O O", "tags": "11100010111010010101100000010100011110001100100101010010101101101001010122221122211221111112112221212121112211112111221221111222221221212221112211111111111111111111111", "positions_angstrom": [[1.481, 4.52, 10.963], [9.001, 4.924, 9.676], [4.334, 1.867, 10.89], [1.648, 9.165, 5.518], [3.771, 7.743, 5.14], [7.476, 1.032, 5.781], [7.44, 5.591, 16.823], [8.667, 5.42, 8.194], [9.109, 5.741, 11.048], [8.925, 0.778, 14.024], [7.88, 5.338, 12.034], [5.131, 8.196, 5.927], [7.025, 9.363, 14.452], [7.151, 5.95, 8.074], [3.136, 3.356, 7.083], [0.07, 8.885, 10.883], [9.757, 3.975, 6.171], [8.724, 7.259, 10.664], [4.71, 3.02, 7.055], [0.818, 0.279, 12.596], [1.695, 4.269, 9.354], [0.182, 9.459, 6.134], [2.316, 7.725, 5.836], [6.136, 0.165, 7.803], [9.752, 8.157, 5.796], [8.655, 4.036, 7.36], [6.038, 0.501, 6.243], [2.546, 10.272, 10.64], [9.465, 2.635, 5.366], [3.8, 6.67, 11.278], [4.958, 1.707, 6.117], [1.26, 6.576, 5.417], [10.224, 6.617, 5.981], [4.065, 0.24, 11.08], [6.014, 3.985, 10.682], [5.643, 2.536, 10.093], [5.861, 4.057, 20.127], [5.891, 5.716, 7.085], [1.317, 1.88, 8.385], [0.708, 3.971, 6.889], [6.591, -0.014, 9.366], [6.296, 4.943, 11.968], [0.189, 0.71, 8.543], [9.818, 6.382, 7.553], [8.316, 9.393, 12.221], [0.458, 9.828, 7.71], [9.933, 0.17, 5.418], [6.87, 1.492, 9.898], [9.016, 1.282, 6.134], [1.5, 3.208, 11.878], [6.062, 6.858, 5.911], [0.036, 0.674, 10.125], [9.345, 1.273, 7.755], [4.539, 5.926, 7.977], [3.65, 7.414, 9.852], [2.402, 7.455, 7.446], [5.931, 5.063, 16.46], [9.585, 5.311, 5.243], [0.96, 10.25, 11.115], [5.339, 6.289, 11.708], [4.741, 8.423, 7.498], [5.238, 9.972, 10.208], [8.516, 9.714, 13.815], [5.104, 2.772, 8.599], [8.9, 8.847, 10.825], [5.697, 9.625, 5.42], [1.774, 3.389, 7.954], [2.782, 5.419, 11.434], [5.662, 4.224, 6.485], [5.936, 4.181, 13.327], [3.788, 7.325, 8.253], [7.918, 9.55, 9.676], [4.071, 3.824, 23.207], [7.571, 9.077, 23.226], [5.82, 1.16, 22.111], [7.571, 0.045, 21.833], [2.26, 6.66, 19.975], [3.357, 7.174, 17.203], [5.822, 7.782, 23.595], [4.072, 2.571, 21.622], [7.574, 7.826, 21.64], [9.421, 3.206, 12.954], [7.413, 2.816, 18.061], [5.818, 4.972, 23.64], [5.817, -0.274, 23.647], [6.257, 8.302, 18.199], [5.72, 0.581, 17.431], [4.038, 7.262, 19.254], [4.126, 0.594, 18.966], [3.788, 5.267, 16.541], [0.628, 1.588, 17.693], [4.071, 0.044, 21.825], [0.022, 4.766, 16.091], [2.803, 9.071, 16.726], [4.07, 9.078, 23.222], [0.57, 0.045, 21.826], [0.57, 3.826, 23.213], [0.679, 2.426, 19.517], [4.073, 7.824, 21.639], [7.623, 7.47, 19.511], [7.569, 3.824, 23.211], [1.925, 4.361, 16.858], [2.32, -0.272, 23.643], [1.907, 4.079, 19.715], [8.65, 9.828, 16.694], [2.443, 1.351, 19.956], [2.322, 6.414, 22.12], [9.317, 2.532, 23.586], [9.602, 1.142, 19.849], [0.006, 6.281, 17.532], [3.963, 3.718, 19.83], [0.545, 5.675, 19.406], [9.324, 7.785, 23.596], [7.7, 3.78, 19.682], [7.899, 7.133, 16.379], [0.695, 9.108, 17.228], [7.571, 5.3, 21.827], [9.32, 1.163, 22.115], [5.79, 6.783, 20.116], [9.322, 6.415, 22.121], [2.322, 4.973, 23.64], [3.554, 9.18, 18.738], [8.959, 8.891, 19.085], [9.332, 6.429, 20.095], [4.098, 2.576, 18.203], [2.322, 2.533, 23.578], [0.566, 2.572, 21.629], [9.322, -0.272, 23.647], [2.321, 1.161, 22.109], [7.57, 2.572, 21.626], [3.171, 5.945, 14.683], [9.32, 4.973, 23.641], [0.572, 5.297, 21.826], [2.203, 8.576, 14.844], [0.571, 7.823, 21.639], [9.838, -0.119, 18.204], [0.57, 9.079, 23.222], [5.821, 6.415, 22.119], [5.819, 2.53, 23.58], [9.774, 7.952, 16.232], [7.592, 5.586, 18.462], [0.199, 5.512, 11.457], [4.072, 5.297, 21.822], [2.321, 7.785, 23.593], [4.106, 5.292, 18.563], [2.217, 2.298, 16.242], [6.288, 1.956, 15.123], [0.534, 2.133, 13.334], [4.964, 8.752, 13.691], [6.517, 1.746, 12.478], [3.017, 0.541, 16.938], [8.531, 4.599, 16.112], [1.859, 7.025, 13.821], [9.633, 8.696, 14.415], [4.707, 9.087, 15.75], [4.588, 2.306, 13.603], [3.309, 7.722, 12.413], [6.548, 9.442, 16.65], [4.077, 3.296, 15.764], [7.732, 2.451, 13.69], [4.272, 0.024, 12.681], [0.391, 2.979, 15.275], [0.218, 6.346, 14.922], [9.848, 3.972, 19.284], [5.814, 2.583, 16.922], [2.437, 1.85, 14.307], [5.6, 1.088, 20.067]]}, "run_times": ["melt and quench of 2 cells with the learned potential PET-MAD, 64 runs (167 atoms): 2,199 to 8,080 s each on 4 vCPUs (AMD EPYC, Intel Xeon).", "r²SCAN relaxation in VASP, 128 runs (167 atoms): 835 to 5,429 s each on 16 vCPUs (AMD EPYC, Intel Xeon).", "HSE06 single point in VASP, 4 runs (167 atoms): 1,705 to 3,071 s each on 16 vCPUs (AMD EPYC, Intel Xeon)."]}